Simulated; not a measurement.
{"material": "amorphous Si₇₃Al₂₇ oxynitride with 62% N", "nominal_atomic_percent": {"Al": 11.14, "N": 36.42, "O": 22.32, "Si": 30.12}, "how_its_cells_were_made": "The learned potential PET-MAD-S 1.6 cooled 6 melts of about 103 atoms (starting temperature 3800 to 4200 K) at 84 to 93 K/ps, with its pressure corrected to DFT's, to 45% of their starting temperature, and then to 300 K in a few ps. VASP, in r²SCAN+rVV10 without spin, then relaxed each glass's atoms and volume at 0 K. Springs kept the hot anions from pairing. So fast a quench leaves more disorder than a real glass has, and the composition may really crystallise or unmix.", "cell": "Number 4 of 6. One cell's values scatter about the glass's.", "atoms_in_the_cell": {"Al": 12, "N": 38, "O": 23, "Si": 31}, "structure": {"method": "A learned potential's quench, last relaxed in r²SCAN+rVV10 by our DFT code.", "cubic_cell_side_angstrom": 10.592, "positions_angstrom": {"Al": [[9.97, 8.09, 7.26], [0.46, 5.66, 8.49], [2.13, 2.61, 1.08], [3.81, 0.64, 1.14], [7.65, 7.66, 9.53], [3.89, 9.56, 3.68], [7.36, 2.74, 8.68], [5.95, 9.36, 7.53], [9.41, 2.84, 6.7], [3.2, 8.48, 10.24], [8.81, 9.94, 5.75], [10.43, 7.48, 0.34]], "N": [[6.35, 2.36, 1.89], [10.13, 6.12, 4.59], [0.96, 7.23, 7.61], [3.11, 7.07, 0.97], [6.16, 1.5, 4.68], [4.0, 2.55, 0.72], [4.38, 9.84, 0.13], [3.88, 3.06, 4.23], [4.57, 4.84, 2.29], [1.84, 4.39, 8.43], [7.75, 2.08, 7.01], [9.91, 9.9, 7.2], [3.05, 1.91, 8.83], [8.72, 7.11, 8.21], [2.08, 4.44, 1.2], [7.32, 4.57, 8.45], [3.02, 7.72, 5.65], [10.53, 5.79, 10.25], [0.04, 2.05, 8.05], [4.59, 4.29, 9.16], [0.33, 7.32, 2.1], [5.09, 0.45, 7.33], [0.11, 0.28, 9.76], [10.31, 4.53, 2.34], [5.99, 1.94, 9.66], [0.61, 2.94, 10.43], [1.37, 8.8, 0.29], [10.09, 10.33, 1.85], [4.43, 5.81, 4.87], [1.79, 4.86, 5.5], [5.3, 8.39, 3.95], [7.26, 10.55, 0.75], [3.56, 0.26, 4.99], [10.0, 3.42, 5.07], [2.03, 0.82, 1.21], [1.96, 0.06, 7.2], [9.86, 4.77, 7.24], [8.45, 2.24, 10.18]], "O": [[3.29, 8.63, 8.47], [8.49, 2.55, 3.14], [6.21, 8.19, 1.33], [2.52, 8.94, 2.88], [7.49, 6.84, 3.58], [1.8, 2.15, 5.68], [6.22, 6.67, 9.68], [6.33, 4.44, 0.4], [3.55, 6.26, 7.72], [5.59, 7.9, 6.67], [8.82, 8.36, 0.3], [4.51, 0.48, 2.77], [6.57, 9.1, 9.24], [9.13, 0.38, 4.41], [0.96, 10.47, 4.47], [2.15, 6.06, 3.31], [0.34, 1.96, 3.02], [3.8, 3.69, 6.75], [6.47, 4.03, 4.0], [7.93, 9.15, 2.88], [7.78, 5.84, 5.97], [8.95, 8.17, 5.56], [7.15, 10.13, 6.37]], "Si": [[9.94, 3.2, 3.41], [3.14, 5.59, 1.75], [2.74, 6.17, 4.91], [0.82, 10.4, 0.65], [4.45, 2.64, 9.65], [8.31, 5.59, 7.53], [4.92, 4.49, 3.93], [6.52, 1.1, 6.34], [6.0, 9.46, 0.24], [2.01, 0.51, 5.51], [0.46, 4.56, 0.68], [0.38, 0.25, 8.02], [6.95, 2.54, 3.49], [8.52, 6.75, 4.85], [6.64, 8.12, 2.94], [9.99, 1.85, 9.8], [7.06, 1.63, 0.41], [0.04, 4.86, 5.66], [5.3, 3.6, 1.34], [2.77, 3.42, 5.52], [4.5, 1.42, 4.18], [2.61, 7.57, 7.38], [6.1, 5.09, 9.52], [8.55, 9.64, 1.46], [3.48, 0.61, 7.8], [1.88, 8.0, 1.78], [10.41, 0.44, 3.43], [1.48, 2.84, 8.82], [4.8, 7.48, 5.34], [3.44, 4.7, 8.0], [0.29, 5.99, 3.07]]}}, "density": {"method": "The volume that VASP's r²SCAN+rVV10 gave after the learned potential's quench.", "known_error": "It was 4% from the measured density (root mean square) in 45 oxide glasses and dense films.", "g_per_cm3": 2.93}, "thermal_conductivity": {"method": "Calculated by the harmonic theory of Allen and Feldman, in r²SCAN+rVV10 without spin, by our plane-wave PAW DFT code. That relaxed the cell's atoms again at its volume, to 0.003 eV/Å, and found its force constants by perturbation theory, at 500 eV and Γ. They were interpolated to 4×4×4 wavevectors, with the long-ranged forces of the Born charges. A mode's diffusivity sums its couplings to the others by the heat flux, and we gave that sum's delta function a Gaussian's standard deviation of 1.7 meV, which is four spacings of the lower half of the modes. The modes have Bose–Einstein statistics, and the structure is frozen at every temperature. Anharmonicity, the long free paths of sound waves, any electrons' heat and a film's interfaces are left out.", "known_error": "It usually reads low, and it failed its check on films. For about 55 bulk oxide glasses at room temperature, it gave a median 0.8 of the measured value, and 0.65 to 1.1 for eight in ten. About a quarter of those were measured as diffusivities, which we multiplied by our own heat capacities. For 19 oxide and nitride films the median was 0.8 too, but that range was 0.5 to 1.6, and it predicted the changes between one laboratory's films no better than assuming none. In–Zn and In–Ga–Zn oxides read 0.45 to 0.75, and no oxide of Hf or Zr could be checked. Other temperatures are nearly unchecked, and the cold values can be much lower still, as Si₃N₄'s was at 100 K.", "cautions": ["Some of these results are doubtful; see the notes after them."], "at_300_k_w_per_m_k": 1.3, "along_x_y_and_z_at_300_k_w_per_m_k": [1.33, 1.31, 1.26], "by_temperature_w_per_m_k": {"100 K": 0.485, "150 K": 0.781, "200 K": 1.01, "250 K": 1.17, "300 K": 1.3, "400 K": 1.47, "500 K": 1.57, "600 K": 1.63}, "notes_on_the_results": {"cautions": ["In this cell, halving or doubling the Gaussian changes the value at 100 K by 13%."]}}, "dielectric_response": {"method": "Perturbation theory in r²SCAN+rVV10 by our DFT code, on a shifted 2×2×2 mesh, with the ions' part from the harmonic modes at Γ. One soft mode can dominate that part in a cell.", "known_error": "These weren't themselves checked against measurements. In 356 oxide cells both constants were a median 2% above those of a method in VASP, whose static constant erred by about 25% against measured oxides. That one was 1.6 to 1.8 times too high for five of nine films with much La or Zr, and only 0.4 to 0.6 of the four highest measured constants, those of Nb₂O₅, SrTa₂O₆, LaLuO₃ and a bismuth borate.", "electronic_dielectric_constant": 3.48, "static_dielectric_constant": 7.34, "mean_born_charges_e": {"Al": 2.76, "N": -2.31, "O": -1.95, "Si": 3.21}}, "run_times": ["r²SCAN+rVV10 relaxation, perturbation theory with a field and Allen–Feldman sums in our DFT code (104 atoms): 424 s on 16 vCPUs (AMD EPYC)."]}